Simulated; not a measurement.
{"formula": "YPd4Ge12", "space_group": "Im-3", "property": "electric field gradients and quadrupole couplings", "method": {"name": "r²SCAN", "program": "our DFT code", "known_error": "In our tests on 74 crystals, 83 quadrupole couplings of various elements lay typically 10% from the measured ones, and within 25% four times in five, though small ones can be far off."}, "notes": ["The gradients are for atoms at rest. Vzz is the tensor's principal value of largest size. A coupling is the size of eQVzz/h, for the isotope's tabulated quadrupole moment Q (Stone, IAEA, INDC(NDS)-0833, 2021).", "The gradient at Pd is what is left of large parts that cancel. In our repeats of gradients over 0.3 × 10²¹ V/m² that passed our other checks, our DFT code's and VASP's sizes differed by over a quarter at 3 of 36 sites of Pd and 12 of 55 of Pt."], "caution": "Some of these results are doubtful; see the notes after them.", "structure": {"cell": {"a": 8.623}, "sites": [["Y", "2a", 0, 0, 0], ["Pd", "8c", 0.25, 0.25, 0.25], ["Ge", "24g", 0, 0.1508, 0.3541]], "relaxed_in": "r²SCAN", "starting_structure": "a guess, made by putting other elements into a known structure and scaling its cell"}, "values": {"sites": {"Y": {"Vzz_1e21_V_per_m2": 0.0}, "Pd": {"Vzz_1e21_V_per_m2": 2.42, "asymmetry": 0.0, "isotope": "105Pd", "quadrupole_coupling_size_MHz": 38.6, "highest_NQR_line_MHz": 11.6}, "Ge": {"Vzz_1e21_V_per_m2": 4.48, "asymmetry": 0.17, "Vzz_axis": "along ⟨100⟩ (towards a neighbouring Ge)", "isotope": "73Ge", "quadrupole_coupling_size_MHz": 21.2, "highest_NQR_line_MHz": 3.53}}}, "ground_state": {"method": "r²SCAN", "program": "our DFT code", "energy_above_hull_meV_per_atom": 149, "magnetic_order": "none"}, "notes_on_the_results": {"notes": ["By Löwdin's projections, Ge's p orbital along the axis of Vzz holds 0.81 electrons, and the two across it 0.91 each on average. These counts move charge from anions to cations, so they compare only between sites with like neighbours, and to about 0.03 electron. In our tests an imbalance of under 0.2 electron followed the gradient poorly.", "At Pd, a coarser mesh of k-points may change the gradient by up to a quarter, or by 0.04 × 10²¹ V/m² where it is small."]}, "run_times": {"this_property": ["Our DFT code, r²SCAN single point with electric field gradients (17 atoms, 9×9×9 k-mesh): 17 s on 16 vCPUs (Intel Xeon).", "Our DFT code, r²SCAN single point with electric field gradients (17 atoms, 256 k-points): 45 s on 4 vCPUs (Intel Xeon).", "Our DFT code, r²SCAN single point (17 atoms, 256 k-points): 44 s on 4 vCPUs (Intel Xeon).", "Together these used 10 vCPU-minutes."]}}